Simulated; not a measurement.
{"formula": "Cs3Y2(NH2)9", "space_group": "R-3c", "property": "dielectric response", "method": {"name": "r²SCAN perturbation theory, at 0 K", "program": "dft", "known_error": "In our tests against measurements, in r²SCAN, electronic permittivities of main-group and closed-shell compounds were typically 4% too high (65 crystals), but no tested crystal was molecular or hydrogen-bonded."}, "notes": ["Harmonic stretches of bonds to H lie several per cent above the real ones.", "The indices and the reflectance, at normal incidence, hold well below the gap and above the vibrations, and the polarisability is by Clausius and Mossotti's relation. A single permittivity is a mean over directions, and the single index and the reflectance follow from the mean electronic permittivity. The principal indices are listed lowest first, and the birefringence is their spread.", "Tensors have x along a and y in the plane of a and b, and a Born tensor is that of the atom at its site's listed position, with a row for each direction of the field. An element's sites are numbered in the structure's order.", "The listed frequencies are harmonic, at Γ and transverse, with each degenerate set given once, and a negative one is imaginary. Stability away from Γ wasn't calculated.", "The remaining notes are on the crystal's structure and ground state.", "The gap in r²SCAN is typically 20 to 30% too narrow, by our tests."], "values": {"static_permittivity": null, "electronic_permittivity": 2.97, "ionic_permittivity": null, "refractive_index": 1.72, "principal_refractive_indices": [1.723, 1.724, 1.724], "birefringence": 0.001, "reflectance_below_the_gap": 0.071, "electronic_polarisability_Å3_per_formula_unit": 36.9, "static_permittivity_tensor": null, "electronic_permittivity_tensor": [[2.97, 0, 0], [0, 2.97, 0], [0, 0, 2.97]], "born_charges_e": [{"site": "Cs", "mean": 1.28, "tensor": [[1.25, 0, 0], [0, 1.44, 0.01], [0, -0.02, 1.15]]}, {"site": "Y", "mean": 3.32, "tensor": [[3.16, -0.03, 0], [0.03, 3.16, 0], [0, 0, 3.64]]}, {"site": "N1", "mean": -1.41, "tensor": [[-1.42, 0, 0], [0, -0.87, -0.08], [0, -0.14, -1.95]]}, {"site": "N2", "mean": -1.43, "tensor": [[-1.47, -0.09, 0.27], [0, -1.44, -0.15], [0.34, -0.18, -1.38]]}, {"site": "H1", "mean": 0.1, "tensor": [[0.19, 0.26, -0.02], [0.24, -0.06, -0.07], [-0.06, -0.06, 0.17]]}, {"site": "H2", "mean": 0.15, "tensor": [[0.23, 0.03, -0.04], [0, 0.12, -0.13], [-0.03, -0.14, 0.11]]}, {"site": "H3", "mean": 0.13, "tensor": [[0.16, -0.07, -0.03], [-0.05, -0.04, -0.09], [-0.03, -0.11, 0.28]]}], "infrared_active_frequencies_cm-1": [-225, -184, 42, 46, 49, 63, 73, 89, 112, 114, 132, 147, 174, 176, 180, 225, 273, 296, 312, 359, 359, 370, 385, 411, 415, 418, 430, 444, 488, 496, 502, 526, 559, 580, 1528, 1534, 1548, 1557, 3417, 3418, 3420, 3441, 3514, 3515, 3547, 3547, 3553], "permittivity_that_each_adds": null, "other_optical_frequencies_cm-1": [-167, -161, 38, 40, 43, 45, 50, 51, 59, 70, 77, 92, 97, 107, 114, 118, 126, 142, 149, 154, 171, 184, 197, 198, 207, 223, 277, 309, 313, 340, 344, 344, 349, 362, 366, 375, 389, 400, 402, 421, 422, 430, 438, 440, 444, 463, 463, 466, 475, 488, 513, 515, 521, 572, 574, 603, 1520, 1520, 1539, 1540, 1553, 1558, 1566, 1569, 3417, 3417, 3420, 3420, 3421, 3441, 3441, 3441, 3514, 3514, 3547, 3547, 3553, 3553, 3554], "highest_polar_longitudinal_frequency_cm-1": 3553}, "structure": {"cell": {"a": 12.232, "c": 18.064}, "sites": [["Cs", "18e", 0.3586, 0, 0.25], ["Y", "12c", 0, 0, 0.1537], ["N", "18e", 0.8564, 0, 0.25], ["N", "36f", 0.0068, 0.163, 0.4152], ["H", "36f", -0.0051, 0.2388, 0.4088], ["H", "36f", 0.0495, 0.1748, 0.4653], ["H", "36f", 0.0732, 0.2319, 0.7604]], "relaxed_in": "r²SCAN", "starting_structure": "a calculated one from the Materials Project"}, "ground_state": {"method": "r²SCAN", "program": "dft", "energy_above_hull_meV_per_atom": 0, "magnetic_order": "none"}, "notes_on_the_results": {"notes": ["The static permittivity is too unsure to count as a result. A vibration at Γ is imaginary, at 225i cm⁻¹, so in r²SCAN the crystal would distort, unless zero-point motion or heat holds it. The ions' response holds only at a minimum. Moving the atoms along the vibration at 225i cm⁻¹ would lower the space group to R3c. From the electrons and the real vibrations alone, the static permittivity would be 9.70 in the plane of a and b and 9.53 along c, with a mean of 9.64. That leaves out a polar vibration that came out imaginary or at zero, so a real crystal's value may be far higher for a field along that vibration's dipole.", "The lowest optical vibration's kinetic energy is 91% H, and the highest one's 93% H.", "By site, the lowest vibration's kinetic energy is 83% H1.", "The structure's symmetry forbids piezoelectricity."]}, "run_times": {"this_property": ["r²SCAN DFPT Γ-point phonons, permittivity and Born charges with their ground state (64 atoms, 3×3×3 k-mesh, further k-points of its own for the field's response): 1.8 min on 16 vCPUs (AMD EPYC)."]}}